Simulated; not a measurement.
{"formula": "CaY12Ni6", "space_group": "Im-3", "property": "orbital make-up of the electronic states", "method": {"name": "r²SCAN, with Löwdin's projections of the states", "program": "our DFT code", "known_error": "In our tests on 61 crystals, our DFT code and VASP agreed within 0.05 eV on a centre and 1 point on a share nine times in ten, but another choice of orbitals often changes a share by 10 to 60% of itself, and typically moves a centre by 0.1 eV, or by 0.3 for an early metal's d and 0.7 for a metal's p."}, "notes": ["Our DFT code projects the states on free atoms' orbitals, made orthogonal by Löwdin's method, and our own script averages over energy, so counts and shares are approximate.", "A shell's centre is the mean energy of the middle 80% of its filled states, over all its element's atoms, and its marks are the means around their 10% and 90% points. Its count includes its share of the bonds, so a formally empty shell has one too.", "Energies are from the Fermi level, and states are counted down to −12 eV, or −17 for Y 4d. A shell may have gaps between its marks, so its centre is a mean and needn't be a level. Weight in a distant band can pull a mark far out, and the centre too.", "Densities of states are of both spins, and are converged to about 5%, except beside narrow peaks and in dips. Those at the Fermi level are averaged over about 0.1 eV, so beside a steep edge they take in its tail.", "The rest of the states lies in shells that aren't named, such as most elements' outer s, or in no orbital, as between the atoms. Most metals' empty p shells aren't projected on, so their neighbours' counts and shares take in part of that weight.", "The empty d shell of Ca is projected on for the shares, and not for the counts.", "The d shells of Ca and Y are wide enough to take in part of the neighbours' states, so their weight in the filled states and at the Fermi level can be too high."], "caution": "The crystal's structure or ground state is in some doubt; see the notes after the results.", "values": {"filled_shells": {"Y 4d": {"electrons_per_atom": 2.1, "centre_eV": -1.47, "lower_mark_eV": -3.0, "upper_mark_eV": -0.2}, "Ni 3d": {"electrons_per_atom": 8.9, "centre_eV": -2.05, "lower_mark_eV": -2.8, "upper_mark_eV": -1.2}}, "states_at_the_fermi_level_per_eV_per_atom": 0.93, "mean_states_per_eV_per_atom_in_ranges_from_the_fermi_level": {"−1.5 to 0 eV": 0.92, "−0.3 to 0 eV": 1.16, "0 to 0.3 eV": 0.85, "0 to 1.5 eV": 1.09}, "shares_at_the_fermi_level_percent": {"Y 4d": 70, "Ni 3d": 11, "Ca 3d": 2, "the rest": 17}, "states_at_the_fermi_level_per_eV_per_atom_of_its_element": {"Ca 3d": 0.29, "Y 4d": 1.03, "Ni 3d": 0.34}}, "structure": {"cell": {"a": 9.943}, "sites": [["Ca", "2a", 0, 0, 0], ["Y", "24g", 0, 0.1868, 0.3154], ["Ni", "12e", 0.1208, 0, 0.5]], "relaxed_in": "r²SCAN", "starting_structure": "a calculated one from the Alexandria database"}, "ground_state": {"method": "r²SCAN", "program": "our DFT code", "energy_above_hull_meV_per_atom": 54, "magnetic_order": "ferromagnetic"}, "notes_on_the_results": {"notes": ["Within 1.5 eV of the Fermi level the density of states, per eV and atom and averaged over about 0.1 eV, is highest (1.75) at +0.75 eV. It stays above half of that from +0.18 to +1.08 eV. Within 1.5 eV of the Fermi level it is lowest (0.37) at −1.10 eV.", "The remaining notes are on the crystal's structure and ground state.", "DFT often gives a metal weak moments that the real one lacks, so this one's may not be real."]}, "run_times": {"this_property": ["Our DFT code, r²SCAN single point with density of states, 2 runs (19 atoms, 5×5×5 k-mesh, 10×10×10 k-mesh for the density of states, spin-polarised): 91 s to 2.8 min each on 16 vCPUs (Intel Xeon).", "Of these, the runs added for the analysis of the shells (methods run: r²SCAN) used 24 vCPU-minutes.", "Of these, the runs added for the analysis of the Fermi level (methods run: r²SCAN) used 45 vCPU-minutes.", "A calculation may also rest on runs that weren't added for it."]}}